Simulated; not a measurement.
{"formula": "Y3IrSe2", "space_group": "Fddd", "property": "Bader charges", "method": {"name": "r²SCAN, with Bader's analysis of the density", "program": "our DFT code", "known_error": "In our tests on over 100 crystals, our DFT code's and VASP's mean charges of an element differed by 0.01 e in the median, and by about 0.3 e at most, in perchlorates, where our DFT code's match a calculation with all the electrons."}, "notes": ["A Bader charge is not an oxidation state: in a salt it's usually smaller, and in an alloy it also counts how the atoms share the space.", "Our own script averages the atoms' charges, and gives any maximum of the density on a bond between two like atoms of a non-metal or metalloid to those atoms.", "Electrons between the atoms, as in an electride, count as an atom's unless the density has a maximum there.", "The values leave out spin–orbit coupling."], "values": {"mean_charges_e": {"Y": 1.77, "Ir": -2.38, "Se": -1.47}, "mean_basin_volumes_Å3": {"Y": 15.6, "Ir": 34.7, "Se": 32.6}}, "structure": {"origin_choice": 2, "cell": {"a": 8.301, "b": 11.635, "c": 24.321}, "sites": [["Y", "16e", 0.353, 0.125, 0.125], ["Y", "32h", 0.1129, 0.364, 0.2126], ["Ir", "16g", 0.125, 0.125, 0.0416], ["Se", "16g", 0.125, 0.125, 0.3785], ["Se", "16g", 0.125, 0.125, 0.5446]], "relaxed_in": "r²SCAN", "starting_structure": "a calculated one from the Alexandria database"}, "ground_state": {"method": "r²SCAN", "program": "our DFT code", "energy_above_hull_meV_per_atom": 20, "magnetic_order": "none"}, "run_times": {"this_property": ["Our DFT code, r²SCAN single point with Bader charges (24 atoms, 144 k-points): 39 s on 16 vCPUs (Intel Xeon)."]}}